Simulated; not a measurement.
{"formula": "Sr2Pd3AuZn4", "space_group": "P-4m2", "property": "Mössbauer parameters", "of": {"nucleus": "197Au"}, "method": {"name": "r²SCAN", "program": "dft", "known_error": "Those of linear gold(I) were 11 to 38% too small, and those of square-planar gold(III) up to 1.9 mm/s off, most of all where the measured one is near zero."}, "notes": ["Spin–orbit coupling is left out, which can move the gradients at and beside Au. In our tests it moved some heavy elements' by next to nothing, and Bi's in Bi₂Se₃ by over half.", "The line was fitted to shifts from −1.47 to +2.45 mm/s, so one outside that range may be further off."], "structure": {"cell": {"a": 4.449, "c": 10.145}, "sites": [["Sr", "2g", 0, 0.5, 0.2484], ["Pd", "1a", 0, 0, 0], ["Pd", "2g", 0, 0.5, 0.6208], ["Au", "1b", 0.5, 0.5, 0], ["Zn", "1c", 0.5, 0.5, 0.5], ["Zn", "1d", 0, 0, 0.5], ["Zn", "2g", 0, 0.5, 0.8694]], "relaxed_in": "r²SCAN", "starting_structure": "a calculated one from the Alexandria database"}, "values": {"sites": {"Au": {"isomer_shift_mm_per_s": null, "quadrupole_splitting_mm_per_s": 2.29, "Vzz_1e21_V_per_m2": 21.6, "asymmetry": 0, "Vzz_axis": "along c"}}}, "ground_state": {"method": "r²SCAN", "program": "dft", "energy_above_hull_meV_per_atom": 46, "magnetic_order": "none"}, "notes_on_the_results": {"notes": ["The parameters are for atoms at rest. Velocities are for the γ ray of 77.3 keV. The splitting has the sign of eQVzz, for the ground level's tabulated quadrupole moment Q of +547 mb (Stone, IAEA, INDC(NDS)-0833, 2021).", "At Au the isomer shift comes out as +4.76 mm/s.", "By Löwdin's projections in the DFT code, Au's d orbitals hold 9.74 electrons, and dxy + dx²−y² − (dxz + dyz)/2 − dz² is −0.01, with z along the axis of Vzz. These counts move charge from anions to cations, so they compare only between sites with like neighbours, and to about 0.03 electron. A positive imbalance makes Vzz more positive, but uneven p orbitals, which aren't counted, often outweigh it.", "The isomer shift is against a source in Pt, from the density at the nucleus by a straight line that is fitted to the measured shifts of 12 sites. It misses those by nearly a fifth of their range, so the shift isn't given as a value."]}, "run_times": {"this_property": ["r²SCAN single point with electric field gradients (10 atoms, 1,960 k-points): 3.4 min on 4 vCPUs (Intel Xeon).", "r²SCAN single point with electric field gradients on a coarser k-mesh as a check (10 atoms, 968 k-points): 2.3 min on 4 vCPUs (Intel Xeon).", "r²SCAN single point (10 atoms, 432 k-points): 47 s on 4 vCPUs (AMD EPYC).", "Together these used 26 vCPU-minutes."]}}